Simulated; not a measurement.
{"formula": "Sr4GaBi4", "space_group": "P4_2/nmc", "property": "relaxed structure and formation energy", "method": {"name": "r²SCAN+rVV10", "program": "our DFT code"}, "notes": ["A learned potential took the relaxation's first steps, and DFT finished it. No distortion of lower symmetry was looked for, except any that an order of spins or orbitals brings, so the crystal may be unstable against one.", "The values with spin–orbit coupling rest on a further run, with no atom moved. All the others leave it out. In our tests on six compounds, our DFT code and VASP differed by 0.01 eV per atom on average in the coupling's effect on the formation energy.", "The hull is built from a list of measured and predicted phases of these elements, in the same method. Most of those were relaxed by a learned potential and then loosely by DFT, which in a few left the potential's cell as it was.", "Without spin–orbit coupling, which lowers free atoms of Tl, Pb, Bi and Po, the cohesive energy is too high.", "The states at the Fermi level are averaged over about 0.1 eV.", "Our list of phases has no other structure of this formula, so none was compared."], "values": {"formation_energy_eV_per_atom": -0.898, "energy_above_hull_meV_per_atom": 31, "cohesive_energy_eV_per_atom": 3.23, "band_gap_eV": 0.0, "states_at_fermi_level_per_eV_per_atom": 0.44, "unenhanced_sommerfeld_coefficient_mJ_per_K2_per_mol_of_atoms": 1.04, "density_g_per_cm3": 6.41, "volume_Å3_per_atom": 36.17, "magnetic_order": "none", "formation_energy_with_spin_orbit_eV_per_atom": -0.917, "band_gap_with_spin_orbit_eV": 0.0, "states_at_fermi_level_with_spin_orbit_per_eV_per_atom": 0.33, "dimensions_of_bonding": 3, "is_polar": false, "nearest_neighbours_Å": {"Ga–Bi": 2.77, "Sr–Ga": 3.26}, "neighbours": {"Sr": "1 Ga at 3.26 Å and 6 Bi (3 at 3.41, 2 at 3.48 and 1 at 3.57 Å)", "Ga": "4 Bi at 2.77 Å and 4 Sr at 3.26 Å", "Bi": "1 Ga at 2.77 Å and 6 Sr (3 at 3.41, 2 at 3.48 and 1 at 3.57 Å)"}, "lowest_mixture_of_other_formulas": [{"formula": "Sr3GaBi3", "space_group": "Cmce", "share_of_atoms": 0.778, "formation_energy_eV_per_atom": -0.903, "structure_is_by_analogy": true}, {"formula": "Sr11Bi10", "space_group": "I4/mmm", "share_of_atoms": 0.179, "formation_energy_eV_per_atom": -1.06, "structure_is_from": "the Materials Project"}, {"formula": "Sr2Bi3", "space_group": "Pnna", "share_of_atoms": 0.043, "formation_energy_eV_per_atom": -0.855, "structure_is_from": "the Materials Project"}], "energy_above_that_mixture_meV_per_atom": 31}, "structure": {"origin_choice": 2, "cell": {"a": 9.666, "c": 6.969}, "sites": [["Sr", "8g", 0.25, 0.0104, 0.5465], ["Ga", "2a", 0.75, 0.25, 0.75], ["Bi", "8g", 0.25, 0.5088, 0.0345]], "relaxed_in": "r²SCAN+rVV10", "before_relaxation": {"source": "a calculated one from the Alexandria database", "space_group": "P4_2/nmc", "origin_choice": 2, "cell": {"a": 9.784, "c": 7.057}, "sites": [["Sr", "8g", 0.25, 0.0094, 0.5461], ["Ga", "2a", 0.75, 0.25, 0.75], ["Bi", "8g", 0.25, 0.5076, 0.0337]]}}, "notes_on_the_results": {"notes": ["The formation energy is relative to fcc Sr (ferromagnetic in r²SCAN+rVV10, unlike the real metal; the moments lower that metal by about 8 meV per Sr atom), α-Ga and rhombohedral Bi.", "No moments survive from a start with parallel spins."], "on_the_method": {"known_error": "On compounds with a large volume per atom in our tests, it missed measured formation enthalpies by 0.06 eV per atom and volumes by 1.7% on average. Its competing phases and elements may have used any of our builds. Put on one zero, their energies agreed within 0.13 meV per atom in nine of ten, but about one magnetic run in fifty ended in another state."}}, "run_times": {"relaxation_and_ground_state": ["The learned potential PET-MAD, first guess at the structure, which DFT may not use (18 atoms): 10 s on 4 vCPUs (AMD EPYC).", "Our DFT code, r²SCAN+rVV10 single point, 2 runs (18 atoms): 11 s (54 k-points, light settings) and 32 s (16 k-points, spin-polarised) on 4 vCPUs (AMD EPYC).", "Our DFT code, r²SCAN+rVV10 single point (18 atoms, 54 k-points, spin-polarised, light settings): 9 s on 16 vCPUs (Intel Xeon).", "Our DFT code, r²SCAN+rVV10 relaxation, 2 runs (18 atoms): 26 s (72 k-points, 6 steps) and 31 s (175 k-points, 2 steps) on 16 vCPUs (Intel Xeon).", "Our DFT code, r²SCAN+rVV10 single point with band energies (18 atoms, 72 k-points, bands at 57 k-points): 27 s on 16 vCPUs (Intel Xeon).", "Our DFT code, r²SCAN+rVV10 single point with density of states (18 atoms, 45 k-points, 360-point k-mesh for the density of states): 12 s on 16 vCPUs (AMD EPYC).", "Our DFT code, r²SCAN+rVV10+SOC single point with density of states (18 atoms, 45 k-points, 360-point k-mesh for the density of states): 73 s on 16 vCPUs (Intel Xeon).", "Together these used 51 vCPU-minutes."]}}